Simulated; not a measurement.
{"material": "A free film of non-polar orthorhombic (Pbcn) HfO2 with (111) faces, 5 layers of cations thick, at +1.5% biaxial strain, bare", "series": ["A free film of non-polar orthorhombic (Pbcn) HfO2 with (111) faces, 5 layers of cations thick, bare. What changes is the strain.", "A free film of HfO2 with faces that come from the fluorite cube's {111}, 5 layers of cations thick, at +1.5% biaxial strain, bare. What changes is the phase and its face.", "A free film of a compound in the phase non-polar orthorhombic (Pbcn) with (111) faces, 5 layers of cations thick, at +1.5% biaxial strain, bare. What changes is the compound."], "method": "Plane-wave PAW DFT in VASP 6.6.1, with static nuclei and a 600 eV cutoff, on a neutral periodic film of Hf20O40 with 14 Å of vacuum and a dipole correction. It was cut from the crystal's r²SCAN+rVV10 structure (indexed on a cell of 4.899, 5.708 and 5.204 Å at 90.0°, 90.0° and 90.0°), with a face of 7.255 × 7.635 Å at 116.5°. Energies are on a 1×2 k-mesh that is shifted off Γ. Levels are on a 2×2 one with Γ, which can miss a band's edge, and so are HSE06's energies, as differences from r²SCAN+rVV10's. One-shot HSE06 is HSE06's energy and levels on r²SCAN+rVV10's orbitals, without self-consistency. There is no vibrational energy, substrate or electrode. The learned potential PET-MAD, with an electrostatic term of ours, relaxed 277 arrangements of a face on 1 cut between the layers of cations, with the inside held, and then 10 whole films. It also relaxed 18 starts made from the forms that like films take at another thickness or strain, in a smaller cell or in a like compound. With steps from PET-MAD, r²SCAN+rVV10 relaxed 2 structures, and this is the lowest that keeps the phase. The others ended -1.47 eV from it. No larger cell was searched, and no other phase unless this film or a like one fell into it. Every atom was free, with no symmetry. The other functionals' values are single points on that structure and on its crystal's. By our own marks, a film keeps its phase if at most a twentieth of its middle layers' bonds break, as few are new, and as vectors they lie within 0.35 Å of the crystal's on average. A bond that moves by over 1.2 Å counts as broken.", "known_errors": ["r²SCAN+rVV10's bare surface energies, as means over Wulff shapes, against 17 measured on oxides, nearly all by calorimetry on powders: 28% off on average (our mark is 25%), and 7 are too large in size; the changes between them are 79% off (mark 50%), and 37 of 49 go the right way. This missed our marks. The measurements disagree too: monoclinic ZrO2 has 3.45 J/m² by its heat of solution (Radha et al., 2009), and 1.93 by that of adsorbing water (Drazin and Castro, 2015).", "r²SCAN+rVV10's shifts of the outer atoms, against 18 from diffraction on TiO2, Al2O3, MgO and ZnO: 64% off on average (our mark is 40%), and 12 are too large in size; 16 of 18 have the right sign. This missed our marks.", "The crystals' ionisation energies in HSE06, one-shot or self-consistent, against 9 from photoemission on oxides and GaN: 7% off on average (our mark is 10%), and 3 are too large in size; the changes between them are 71% off (mark 50%), and 24 of 27 go the right way. This missed our marks.", "A search with twice the effort, from another seed, found a lower form, by over 0.02 J/m², in 0 of 40 bare films that keep their phase. The largest gain was 0.00 J/m², or 0% of their mean surface energy.", "The records give the forms so found, but a film with no such start may have missed as much.", "In PBEsol, Quantum ESPRESSO's energies for each area differ from VASP's by 1.1% on average, in 82 of our bare films.", "On average over the 348 of our bare HfO2 films that had both, one-shot HSE06 differs from self-consistent HSE06 by 0.3% in the energy for each area, +0.05 eV (+0.6%) in the ionisation energy and +0.13 eV (+2.5%) in the gap.", "Another code, our DFT code, with its own PAW files, puts the polar, antipolar and tetragonal crystals' r²SCAN+rVV10 energies over the monoclinic's within 2.1 meV per cation of VASP's, and within 3.5%."], "doubts": ["Some of these results are doubtful; see the notes after them."], "thickness_at_the_crystal's_density_nm": 1.49, "r²SCAN+rVV10_phase": "Of the 42 bonds that its middle has as cut, it has broken 0, and it has made 0 new. As vectors they lie 0.04 Å from the crystal's. The coordination there is 5.9. So it keeps its phase. It is only metastable, as another film that was found lies 1.47 eV a cell (73 meV per cation) lower in r²SCAN+rVV10, at the same lattice. Of the 42 bonds that that one's middle has as cut, it has broken 0, and it has made 6 new. As vectors they lie 0.47 Å from the crystal's. The coordination there is 6.6. So it has left its phase, as it was cut. Of the compound's crystals that we calculated, each turned and strained to fit, the nearest to its middle is monoclinic (P2₁/c), with the atoms a root-mean-square 0.06 Å off, and the next is non-polar orthorhombic (Pbcn), at 0.40 Å.", "energies": {"about": "The film's energy over that of its crystal under the same strain, for the area of its two faces, so it's their mean.", "surface_energy_J_per_m2": {"r²SCAN+rVV10": 1.697, "r²SCAN": 1.481, "PBEsol": 1.365, "LDA": 1.558, "one-shot HSE06": 1.346, "spread_as_percent_of_the_main_value": 21}, "the_compound's_usual_phase": "monoclinic (P2₁/c)", "the_film's_energy_over_that_phase's_crystal_meV_per_cation": {"r²SCAN+rVV10": 662.8, "r²SCAN": 562.8, "PBEsol": 570.5, "LDA": 699.6, "one-shot HSE06": 496.5}, "its_own_crystal's_part_of_that_meV_per_cation": {"r²SCAN+rVV10": 138.0, "r²SCAN": 104.5, "PBEsol": 148.2, "LDA": 217.5, "one-shot HSE06": 80.0}}, "r²SCAN+rVV10_stress": {"about": "The film's stress beyond its crystal's, as the mean of its two faces. It's positive where a face would shrink, and x is along the cell's first axis.", "surface_stress_N_per_m": {"xx": 1.09, "yy": 1.1, "xy": -0.61}, "the_crystal's_own_GPa": {"xx": 5.62, "yy": 4.68, "xy": -0.58}}, "levels_eV": {"the_top's_vacuum_over_the_bottom's": {"r²SCAN+rVV10": 0.0, "r²SCAN": 0.0, "PBEsol": 0.0, "LDA": 0.0}, "about_the_edges": "Against the vacuum beside each face. The film's own edges are its last filled and first empty levels, wherever in the film they lie. The crystal's edges are those of the bulk, placed by the mean potential at the middle layers' cations, so they leave out surface states and confinement.", "the_film's_own_edges": {"r²SCAN+rVV10": {"top": {"ionisation_energy": 6.94, "electron_affinity": 2.51}, "bottom": {"ionisation_energy": 6.94, "electron_affinity": 2.52}, "gap": 4.43}, "one-shot HSE06": {"top": {"ionisation_energy": 7.69, "electron_affinity": 2.04}, "bottom": {"ionisation_energy": 7.69, "electron_affinity": 2.04}, "gap": 5.65}}, "the_crystal's_edges": {"r²SCAN+rVV10": {"top": {"ionisation_energy": 7.73, "electron_affinity": 2.52}, "bottom": {"ionisation_energy": 7.74, "electron_affinity": 2.52}, "gap": 5.21}, "one-shot HSE06": {"top": {"ionisation_energy": 8.48, "electron_affinity": 2.05}, "bottom": {"ionisation_energy": 8.49, "electron_affinity": 2.05}, "gap": 6.43}}}, "r²SCAN+rVV10_structure": {"about": "Coordinations are Hoppe's effective ones, with their weighted bond lengths. An anion's charge is Bader's, with its hydrogens'. A face's anions are those down to 1.2 Å under its outer layer of cations.", "space_group_within_0.05_A": "P-1", "its_cut_leaves_two_like_faces": true, "the_crystal": {"coordination": 5.9, "bond_A": 2.09, "bader_charge_e": 2.67, "anions": ["8 O on 3 cations at 2.10 Å, -1.34 e"]}, "layers_of_cations_from_the_top": {"coordination": [4.8, 5.8, 5.9, 5.8, 4.8], "bond_A": [2.049, 2.089, 2.088, 2.089, 2.049], "bader_charge_e": [2.61, 2.67, 2.67, 2.67, 2.61]}, "spacings_between_them_A": [2.985, 2.993, 2.993, 2.985], "their_changes_from_the_crystal's_percent": [-0.1, 0.2, 0.2, -0.1], "each_face's_anions_and_any_foreign_ones_inside": {"top": ["3 O on 2 cations at 1.97 Å, -1.26 e", "4 O on 3 cations at 2.14 Å, -1.35 e"], "bottom": ["3 O on 2 cations at 1.97 Å, -1.26 e", "4 O on 3 cations at 2.14 Å, -1.35 e"]}, "cell_A": [[7.255, 0.0, 0.0], [-3.409, 6.832, 0.0], [0.0, 0.0, 28.3]], "fractional_positions": {"O": "0.7718 0.8277 0.7523; 0.4059 0.8646 0.7409; 0.2249 0.1540 0.7385; 0.8072 0.2264 0.7213; 0.6195 0.4536 0.7137; 0.2005 0.5125 0.6878; 0.0272 0.8090 0.6795; 0.6601 0.8523 0.6652; 0.4353 0.1064 0.6488; 0.0617 0.1405 0.6389; 0.8729 0.4356 0.6318; 0.4667 0.4974 0.6102; 0.2808 0.7349 0.6017; 0.8669 0.7946 0.5800; 0.6895 0.0943 0.5726; 0.3129 0.1243 0.5623; 0.0930 0.3870 0.5447; 0.7213 0.4203 0.5315; 0.5407 0.7156 0.5248; 0.1278 0.7770 0.5043; 0.9454 0.0143 0.4956; 0.5325 0.0758 0.4752; 0.3521 0.3711 0.4685; 0.9802 0.4043 0.4553; 0.7603 0.6670 0.4377; 0.3838 0.6970 0.4274; 0.2063 0.9967 0.4200; 0.7924 0.0565 0.3983; 0.6065 0.2940 0.3898; 0.2002 0.3557 0.3682; 0.0116 0.6510 0.3611; 0.6379 0.6850 0.3512; 0.4132 0.9392 0.3348; 0.0460 0.9824 0.3205; 0.8728 0.2790 0.3122; 0.4537 0.3379 0.2863; 0.2661 0.5652 0.2787; 0.8484 0.6375 0.2614; 0.6674 0.9269 0.2591; 0.3015 0.9638 0.2477", "Hf": "0.4743 0.1320 0.7185; 0.5104 0.6793 0.7178; 0.9488 0.0403 0.7101; 0.9201 0.5214 0.6986; 0.1573 0.4175 0.6164; 0.1427 0.9177 0.6147; 0.5908 0.3085 0.5960; 0.5934 0.8158 0.5958; 0.8145 0.7002 0.5085; 0.8170 0.2010 0.5068; 0.2562 0.5903 0.4932; 0.2587 0.0911 0.4915; 0.4798 0.9755 0.4041; 0.4824 0.4828 0.4039; 0.9305 0.8737 0.3853; 0.9159 0.3739 0.3835; 0.1532 0.2701 0.3014; 0.1244 0.7512 0.2899; 0.5628 0.1122 0.2822; 0.5990 0.6596 0.2815"}}, "notes_on_the_results": {"doubts": ["Any faces with which it leaves its phase are passed over, so its faces needn't be those that it has at other thicknesses.", "No barrier towards the lower film was calculated, so this one may only rest on a shoulder on the way there."]}, "run_times": ["a crystal's r²SCAN+rVV10 relaxation in VASP, with steps from PET-MAD, 3 runs (12 to 24 atoms): 415 to 482 s each on 16 vCPUs (AMD EPYC).", "a crystal's r²SCAN+rVV10 relaxation in VASP, with steps from PET-MAD, 7 runs (12 atoms): 264 to 705 s each on 8 vCPUs (AMD EPYC).", "a search of the faces with the learned potential PET-MAD, 2 runs (60 atoms): 158 to 273 s each on 16 vCPUs (AMD EPYC).", "a film's r²SCAN+rVV10 relaxation in VASP, with steps from PET-MAD, 2 runs (60 atoms): 643 to 750 s each on 16 vCPUs (AMD EPYC).", "relaxations with the learned potential PET-MAD, 2 runs (60 atoms): 65 to 111 s each on 8 vCPUs (AMD EPYC, Intel Xeon).", "a film's single points in VASP, in r²SCAN+rVV10, r²SCAN, PBEsol and the LDA, with Bader's charges by critic2 (60 atoms): 1,493 s on 16 vCPUs (Intel Xeon).", "a film's one-shot HSE06 single point in VASP, after one in r²SCAN+rVV10 (60 atoms): 1,524 s on 16 vCPUs (AMD EPYC).", "a crystal's single points in VASP, in r²SCAN+rVV10, r²SCAN, PBEsol and the LDA, with Bader's charges by critic2, 2 runs (12 atoms): 211 to 238 s each on 8 vCPUs (AMD EPYC).", "a crystal's one-shot HSE06 single point in VASP, after one in r²SCAN+rVV10, 4 runs (12 atoms): 135 to 297 s each on 8 vCPUs (AMD EPYC).", "a crystal's single points in VASP, in r²SCAN+rVV10, r²SCAN, PBEsol and the LDA, with Bader's charges by critic2, 2 runs (12 atoms): 176 to 228 s each on 16 vCPUs (AMD EPYC)."]}